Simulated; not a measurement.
{"formula": "YCrMnSi2", "space_group": "I-4m2", "property": "magnetocrystalline anisotropy and orbital moments", "method": {"name": "r²SCAN with spin–orbit coupling, in the projected form, by second variation, summed by tetrahedra", "program": "dft", "known_error": "On 20 ferromagnetic metals in our tests, given their measured structures and orders, it had the measured easy direction for 16 and the anisotropy constant within a factor of two for 10, but another order can reverse its sign. r²SCAN has no unique form for spins that can tilt. On 60 random magnets with small cells, in the DFT code but with smearing, older PAW data and coarser k-meshes, the spin–orbit part in its multicollinear form, which we trust less, differed from the projected form's by a median of 21%, and had the other sign for 6. In the projected form, second variation came within 10% of self-consistent runs for 56 of the 58 of those that had both."}, "notes": ["In the calculated order, spins are opposed in all of the Cr–Mn pairs at 2.84 Å and in none of the Cr–Cr pairs at 4.01 Å. The real crystal's pattern can be another.", "The anisotropy is for 0 K, and includes the dipolar energy. We haven't tested the orbital moments against measurements.", "The remaining notes are on the crystal's structure and ground state.", "r²SCAN can give a metal moments that are too large, or that the real one lacks, and can choose the wrong order."], "structure": {"cell": {"a": 4.01, "c": 10.495}, "sites": [["Y", "2a", 0, 0, 0], ["Cr", "2c", 0, 0.5, 0.25], ["Mn", "2d", 0, 0.5, 0.75], ["Si", "4e", 0, 0, 0.3865]], "relaxed_in": "r²SCAN", "starting_structure": "a calculated one from the Alexandria database"}, "values": {"anisotropy_constant_MJ_per_m3": 0.28, "anisotropy_energy_meV_per_magnetic_atom": 0.073, "easy_axis": "c", "direction_is_clear_of_the_k_point_error": true, "orbital_moments_μB": {"spins along c": {"Y": -0.001, "Cr": -0.011, "Mn": 0.013}, "spins along a": {"Y": -0.003, "Cr": -0.013, "Mn": 0.013}}}, "ground_state": {"method": "r²SCAN", "program": "dft", "energy_above_hull_meV_per_atom": 0, "magnetic_order": "ferrimagnetic"}, "notes_on_the_results": {"notes": ["Spin–orbit coupling is added to the collinear state by second variation. In r²SCAN the spin moments within atomic spheres are Y −0.04, Cr −2.79, Mn 3.35 μB. The magnetic atoms are taken to be those of Cr and Mn.", "The easy axis is c. Spins at right angles to it, along a, cost 0.073 meV per magnetic atom more, so K = 0.276 MJ/m³, to within about 0.001 from the k-points and how they are summed.", "In meV per magnetic atom, the energy along a less that along c is made of +0.024 from spin–orbit coupling in second variation with smearing, +0.000 from removing the smearing and +0.049 from the dipolar fields between the atoms (without a sample's shape). Half the change in each element's spin–orbit energy is Y +0.001, Cr −0.007, Mn +0.030, Si −0.001. That splits what two elements cause together equally between them, and would add up to the first part if second order were exact.", "Orbital moments are means over a site's atoms, projected on orthogonalised (Löwdin) atomic orbitals, in second variation, and positive where parallel to the atom's spin.", "The dipolar part is summed over the spin density of the run without spin–orbit coupling. It leaves out each atom's field on itself, taking an atom to be all the points that lie nearest to it. With touching spheres as the atoms, it would be +0.050 meV per magnetic atom, in place of +0.049.", "In its projected form, r²SCAN sees the spin density only along the direction that is being tested, so a tilt of the spins away from that direction has no exchange field.", "The finest k-mesh has 4,096 points. The directions' energies are summed on it by tetrahedra, which have no smearing but converge more slowly with the k-mesh. The density, the spin and orbital moments and the elements' shares have a Gaussian smearing of 0.1 eV. The PAW data and the cutoff, of 528 eV, are the defaults of the DFT code."]}, "run_times": {"this_property": ["r²SCAN single point (5 atoms, 512 k-points, spin-polarised): 30 s on 4 vCPUs (Intel Xeon).", "NumPy and SciPy, dipolar sum over the spin density: 4 s on 4 vCPUs (Intel Xeon).", "r²SCAN single point with force-theorem magnetic anisotropy, continued from the converged state, 2 runs (5 atoms, 512 k-points, spin-polarised): 56 s and 3.4 min (4,096-point k-mesh for the non-self-consistent bands) on 4 vCPUs (Intel Xeon).", "Together these used 20 vCPU-minutes."]}}